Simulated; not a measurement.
{"material": "amorphous Si₀.₉Ho₀.₁O₁.₉₅ on GaN", "family": "amorphous insulators on GaN and silicon carbide", "design": {"channel": "GaN", "host": "Si", "guest": "Ho", "share": 0.1, "nitrogen": 0}, "what": "one periodic stack of amorphous Si₀.₉Ho₀.₁O₁.₉₅ and GaN(0001), with two interfaces", "formula": "Ga120Ho4H18N120O87Si36", "method": "Quenched from the melt with the learned potential PET-MAD, and partly relaxed in r²SCAN (our DFT code) with the channel's inner planes held. The barriers use this stack's line-up, HSE06 edges for the channel, and dielectric-dependent PBE0 edges for the vibrating glass. The channel is two mirrored halves, whose backs are capped with hydrogen and face each other across a gap.", "check_against_measurements": {"summary": "Barriers for holes were compared with 18 photoemission values from three groups, mostly of simple oxides on GaN. A change of insulator within one group's values was 0.63 eV off, against 1.03 eV for predicting no change, but among the metal oxides alone it was hardly better than predicting no change. Barriers for electrons failed the same check (1.6 eV off, no better than no change), and oxynitrides, the interface's own dipole and the other properties are unchecked.", "properties": {"barrier for holes": {"bar": "missed, with an error in a change of 0.63 eV, where 0.5 was allowed and predicting no change gives 1.03", "least_change_taken_as_resolved": "0.65 eV"}}, "failed": {"barrier for electrons": "an error in a change of 1.63 eV, against a bar of 0.50 and 1.60 for predicting no change"}}, "known_limit": "Against 12 measured cases on GaN and SiC, ten of this method's conduction edges were within about 0.8 eV, as often high as low. MgO's was about 3 eV too low, and that of an oxide of Al and Ti 1.5 eV too high. So a change in the barrier for electrons between insulators was no better than predicting none. Where our DFT code holds a lanthanide's 4f shell in the core, it uses pslibrary's PAW files with an added f projector. That projector was set by agreement with VASP, so a repeat in VASP isn't wholly independent.", "caveats": ["The learned potential treated Ho as Y. DFT has Ho with its 4f shell in the core, so the edges leave out any 4f levels.", "By our own rule, a cell is partly crystallised if its cations' strongest Bragg peak is over half a perfect crystal's. Glassy ones have 0.15 to 0.4 of it, and some lie between.", "The hybrid's gaps of these glasses can miss those of real films by about 2 eV either way. Silica's is 9.9 eV against a measured 8.9 (Afanas'ev and Stesmans, 2000), and MgO's barriers on GaN are 2.3 eV for holes and 0.1 for electrons, against a measured 1.2 and 2.8 (Supardan and colleagues, 2019)."], "against_photoemission": "This very pair wasn't compared. In the check's SiO₂ on GaN, the barrier for holes is within 0.1 eV of the median of 2 series of measurements (whose values span 1.2 eV). This design may miss by another amount.", "quench_ps": 13.8, "partly_crystallised": false, "strongest_bragg_peak_of_the_cations": 0.189, "barriers_ev": {"electrons": 3.345, "holes": 2.202}, "r2scan_gap_at_one_k_point_ev": 2.021, "largest_force_left_ev_angstrom": 0.072, "structure_from_learned_potential": {"lattice_angstrom": [[9.567, 5.524, 0.0], [-9.567, 5.524, 0.0], [0.0, 0.0, 46.931]], "sites_fractional": [["Ga", 0.0095, 0.5035, 0.5976], ["Ga", 0.1805, 0.8338, 0.5968], ["Ga", 0.0034, 0.0055, 0.6008], ["Ga", 0.1701, 0.3313, 0.5973], ["Ga", 0.3359, 0.6626, 0.5988], ["Ga", 0.3342, 0.1682, 0.5973], ["Ga", 0.5024, 0.5024, 0.5944], ["Ga", 0.6707, 0.8303, 0.5989], ["Ga", 0.482, 0.9864, 0.5962], ["Ga", 0.668, 0.3317, 0.5923], ["Ga", 0.8333, 0.662, 0.5983], ["Ga", 0.8286, 0.1601, 0.6006], ["N", 0.1745, 0.6672, 0.5825], ["N", 0.3318, 0.0059, 0.5811], ["N", 0.1678, 0.1648, 0.5837], ["N", 0.3348, 0.4989, 0.5822], ["N", 0.5037, 0.8313, 0.5851], ["N", 0.5032, 0.335, 0.5837], ["N", 0.671, 0.6665, 0.5824], ["N", 0.8345, 0.999, 0.5852], ["N", 0.6586, 0.1585, 0.5855], ["N", 0.8379, 0.4969, 0.5842], ["N", 0.0056, 0.8332, 0.5881], ["N", 0.9974, 0.3286, 0.5863], ["Ga", 0.1684, 0.667, 0.5419], ["Ga", 0.3331, 0.001, 0.541], ["Ga", 0.1664, 0.1661, 0.5427], ["Ga", 0.3329, 0.5003, 0.5417], ["Ga", 0.5005, 0.8319, 0.543], ["Ga", 0.499, 0.3331, 0.5416], ["Ga", 0.6673, 0.6674, 0.5419], ["Ga", 0.8336, 0.9997, 0.5435], ["Ga", 0.6659, 0.1641, 0.5425], ["Ga", 0.8353, 0.5012, 0.542], ["Ga", 0.0013, 0.8345, 0.5439], ["Ga", 0.9996, 0.3323, 0.5435], ["N", 0.0, 0.5, 0.5289], ["N", 0.1667, 0.8333, 0.5289], ["N", 0.0, 0.0, 0.5289], ["N", 0.1667, 0.3333, 0.5289], ["N", 0.3333, 0.6667, 0.5289], ["N", 0.3333, 0.1667, 0.5289], ["N", 0.5, 0.5, 0.5289], ["N", 0.6667, 0.8333, 0.5289], ["N", 0.5, 0.0, 0.5289], ["N", 0.6667, 0.3333, 0.5289], ["N", 0.8333, 0.6667, 0.5289], ["N", 0.8333, 0.1667, 0.5289], ["Ga", 0.0, 0.5, 0.4872], ["Ga", 0.1667, 0.8333, 0.4872], ["Ga", 0.0, 0.0, 0.4872], ["Ga", 0.1667, 0.3333, 0.4872], ["Ga", 0.3333, 0.6667, 0.4872], ["Ga", 0.3333, 0.1667, 0.4872], ["Ga", 0.5, 0.5, 0.4872], ["Ga", 0.6667, 0.8333, 0.4872], ["Ga", 0.5, 0.0, 0.4872], ["Ga", 0.6667, 0.3333, 0.4872], ["Ga", 0.8333, 0.6667, 0.4872], ["Ga", 0.8333, 0.1667, 0.4872], ["N", 0.1667, 0.6667, 0.4735], ["N", 0.3333, 1.0, 0.4735], ["N", 0.1667, 0.1667, 0.4735], ["N", 0.3333, 0.5, 0.4735], ["N", 0.5, 0.8333, 0.4735], ["N", 0.5, 0.3333, 0.4735], ["N", 0.6667, 0.6667, 0.4735], ["N", 0.8333, 1.0, 0.4735], ["N", 0.6667, 0.1667, 0.4735], ["N", 0.8333, 0.5, 0.4735], ["N", 0.0, 0.8333, 0.4735], ["N", 1.0, 0.3333, 0.4735], ["Ga", 0.1667, 0.6667, 0.4318], ["Ga", 0.3333, 1.0, 0.4318], ["Ga", 0.1667, 0.1667, 0.4318], ["Ga", 0.3333, 0.5, 0.4318], ["Ga", 0.5, 0.8333, 0.4318], ["Ga", 0.5, 0.3333, 0.4318], ["Ga", 0.6667, 0.6667, 0.4318], ["Ga", 0.8333, 1.0, 0.4318], ["Ga", 0.6667, 0.1667, 0.4318], ["Ga", 0.8333, 0.5, 0.4318], ["Ga", 0.0, 0.8333, 0.4318], ["Ga", 1.0, 0.3333, 0.4318], ["N", 0.0, 0.5, 0.4182], ["N", 0.1667, 0.8333, 0.4182], ["N", 0.0, 0.0, 0.4182], ["N", 0.1667, 0.3333, 0.4182], ["N", 0.3333, 0.6667, 0.4182], ["N", 0.3333, 0.1667, 0.4182], ["N", 0.5, 0.5, 0.4182], ["N", 0.6667, 0.8333, 0.4182], ["N", 0.5, 0.0, 0.4182], ["N", 0.6667, 0.3333, 0.4182], ["N", 0.8333, 0.6667, 0.4182], ["N", 0.8333, 0.1667, 0.4182], ["Ga", 0.0, 0.5, 0.3765], ["Ga", 0.1667, 0.8333, 0.3765], ["Ga", 0.0, 0.0, 0.3765], ["Ga", 0.1667, 0.3333, 0.3765], ["Ga", 0.3333, 0.6667, 0.3765], ["Ga", 0.3333, 0.1667, 0.3765], ["Ga", 0.5, 0.5, 0.3765], ["Ga", 0.6667, 0.8333, 0.3765], ["Ga", 0.5, 0.0, 0.3765], ["Ga", 0.6667, 0.3333, 0.3765], ["Ga", 0.8333, 0.6667, 0.3765], ["Ga", 0.8333, 0.1667, 0.3765], ["N", 0.1667, 0.6667, 0.3628], ["N", 0.3333, 1.0, 0.3628], ["N", 0.1667, 0.1667, 0.3628], ["N", 0.3333, 0.5, 0.3628], ["N", 0.5, 0.8333, 0.3628], ["N", 0.5, 0.3333, 0.3628], ["N", 0.6667, 0.6667, 0.3628], ["N", 0.8333, 1.0, 0.3628], ["N", 0.6667, 0.1667, 0.3628], ["N", 0.8333, 0.5, 0.3628], ["N", 0.0, 0.8333, 0.3628], ["N", 1.0, 0.3333, 0.3628], ["H", 0.3333, 1.0, 0.3411], ["H", 0.1667, 0.1667, 0.3411], ["H", 0.3333, 0.5, 0.3411], ["H", 0.5, 0.8333, 0.3411], ["H", 0.6667, 0.6667, 0.3411], ["H", 0.6667, 0.1667, 0.3411], ["H", 0.8333, 0.5, 0.3411], ["H", 0.0, 0.8333, 0.3411], ["H", 1.0, 0.3333, 0.3411], ["Ga", 0.0041, 0.5047, 0.0019], ["Ga", 0.1693, 0.8298, 0.9982], ["Ga", 0.9947, 0.9983, 0.0006], ["Ga", 0.1637, 0.3367, 0.0036], ["Ga", 0.3386, 0.6698, 0.0028], ["Ga", 0.3321, 0.1762, 0.9978], ["Ga", 0.5008, 0.5054, 0.0002], ["Ga", 0.6711, 0.8463, 0.999], ["Ga", 0.5018, 0.0043, 0.9973], ["Ga", 0.6716, 0.3405, 0.9974], ["Ga", 0.8355, 0.6701, 0.9989], ["Ga", 0.8384, 0.1727, 0.0027], ["N", 0.1718, 0.6724, 0.0155], ["N", 0.3336, 0.0065, 0.0099], ["N", 0.1642, 0.1646, 0.0137], ["N", 0.3363, 0.5022, 0.0156], ["N", 0.5027, 0.8418, 0.014], ["N", 0.5015, 0.3366, 0.0122], ["N", 0.6681, 0.6746, 0.012], ["N", 0.8329, 0.0041, 0.0156], ["N", 0.6662, 0.1714, 0.0122], ["N", 0.8343, 0.5031, 0.0137], ["N", 0.0048, 0.833, 0.0128], ["N", 0.0013, 0.3396, 0.0162], ["Ga", 0.1672, 0.6677, 0.056], ["Ga", 0.3334, 0.0007, 0.0538], ["Ga", 0.1664, 0.1654, 0.0553], ["Ga", 0.3343, 0.5006, 0.0563], ["Ga", 0.5011, 0.8353, 0.0552], ["Ga", 0.5005, 0.3335, 0.0545], ["Ga", 0.6671, 0.6683, 0.0544], ["Ga", 0.8329, 0.9999, 0.056], ["Ga", 0.6659, 0.1674, 0.0544], ["Ga", 0.833, 0.5001, 0.055], ["Ga", 0.0009, 0.8326, 0.0546], ["Ga", 0.0001, 0.3344, 0.0567], ["N", 0.0, 0.5, 0.069], ["N", 0.1667, 0.8333, 0.069], ["N", 0.0, 0.0, 0.069], ["N", 0.1667, 0.3333, 0.069], ["N", 0.3333, 0.6667, 0.069], ["N", 0.3333, 0.1667, 0.069], ["N", 0.5, 0.5, 0.069], ["N", 0.6667, 0.8333, 0.069], ["N", 0.5, 0.0, 0.069], ["N", 0.6667, 0.3333, 0.069], ["N", 0.8333, 0.6667, 0.069], ["N", 0.8333, 0.1667, 0.069], ["Ga", 0.0, 0.5, 0.1107], ["Ga", 0.1667, 0.8333, 0.1107], ["Ga", 0.0, 0.0, 0.1107], ["Ga", 0.1667, 0.3333, 0.1107], ["Ga", 0.3333, 0.6667, 0.1107], ["Ga", 0.3333, 0.1667, 0.1107], ["Ga", 0.5, 0.5, 0.1107], ["Ga", 0.6667, 0.8333, 0.1107], ["Ga", 0.5, 0.0, 0.1107], ["Ga", 0.6667, 0.3333, 0.1107], ["Ga", 0.8333, 0.6667, 0.1107], ["Ga", 0.8333, 0.1667, 0.1107], ["N", 0.1667, 0.6667, 0.1243], ["N", 0.3333, 1.0, 0.1243], ["N", 0.1667, 0.1667, 0.1243], ["N", 0.3333, 0.5, 0.1243], ["N", 0.5, 0.8333, 0.1243], ["N", 0.5, 0.3333, 0.1243], ["N", 0.6667, 0.6667, 0.1243], ["N", 0.8333, 1.0, 0.1243], ["N", 0.6667, 0.1667, 0.1243], ["N", 0.8333, 0.5, 0.1243], ["N", 0.0, 0.8333, 0.1243], ["N", 1.0, 0.3333, 0.1243], ["Ga", 0.1667, 0.6667, 0.166], ["Ga", 0.3333, 1.0, 0.166], ["Ga", 0.1667, 0.1667, 0.166], ["Ga", 0.3333, 0.5, 0.166], ["Ga", 0.5, 0.8333, 0.166], ["Ga", 0.5, 0.3333, 0.166], ["Ga", 0.6667, 0.6667, 0.166], ["Ga", 0.8333, 1.0, 0.166], ["Ga", 0.6667, 0.1667, 0.166], ["Ga", 0.8333, 0.5, 0.166], ["Ga", 0.0, 0.8333, 0.166], ["Ga", 1.0, 0.3333, 0.166], ["N", 0.0, 0.5, 0.1797], ["N", 0.1667, 0.8333, 0.1797], ["N", 0.0, 0.0, 0.1797], ["N", 0.1667, 0.3333, 0.1797], ["N", 0.3333, 0.6667, 0.1797], ["N", 0.3333, 0.1667, 0.1797], ["N", 0.5, 0.5, 0.1797], ["N", 0.6667, 0.8333, 0.1797], ["N", 0.5, 0.0, 0.1797], ["N", 0.6667, 0.3333, 0.1797], ["N", 0.8333, 0.6667, 0.1797], ["N", 0.8333, 0.1667, 0.1797], ["Ga", 0.0, 0.5, 0.2214], ["Ga", 0.1667, 0.8333, 0.2214], ["Ga", 0.0, 0.0, 0.2214], ["Ga", 0.1667, 0.3333, 0.2214], ["Ga", 0.3333, 0.6667, 0.2214], ["Ga", 0.3333, 0.1667, 0.2214], ["Ga", 0.5, 0.5, 0.2214], ["Ga", 0.6667, 0.8333, 0.2214], ["Ga", 0.5, 0.0, 0.2214], ["Ga", 0.6667, 0.3333, 0.2214], ["Ga", 0.8333, 0.6667, 0.2214], ["Ga", 0.8333, 0.1667, 0.2214], ["N", 0.1667, 0.6667, 0.235], ["N", 0.3333, 1.0, 0.235], ["N", 0.1667, 0.1667, 0.235], ["N", 0.3333, 0.5, 0.235], ["N", 0.5, 0.8333, 0.235], ["N", 0.5, 0.3333, 0.235], ["N", 0.6667, 0.6667, 0.235], ["N", 0.8333, 1.0, 0.235], ["N", 0.6667, 0.1667, 0.235], ["N", 0.8333, 0.5, 0.235], ["N", 0.0, 0.8333, 0.235], ["N", 1.0, 0.3333, 0.235], ["H", 0.3333, 1.0, 0.2567], ["H", 0.1667, 0.1667, 0.2567], ["H", 0.3333, 0.5, 0.2567], ["H", 0.5, 0.8333, 0.2567], ["H", 0.6667, 0.6667, 0.2567], ["H", 0.6667, 0.1667, 0.2567], ["H", 0.8333, 0.5, 0.2567], ["H", 0.0, 0.8333, 0.2567], ["H", 1.0, 0.3333, 0.2567], ["Si", 0.0966, 0.6063, 0.6658], ["O", 0.3496, 0.4607, 0.6822], ["Si", 0.599, 0.96, 0.9393], ["O", 0.6889, 0.0318, 0.8376], ["O", 0.7674, 0.9988, 0.7392], ["O", 0.7133, 0.6672, 0.8335], ["O", 0.5121, 0.2017, 0.8568], ["O", 0.9171, 0.9364, 0.9661], ["O", 0.874, 0.5192, 0.9156], ["O", 0.3007, 0.0211, 0.8853], ["O", 0.2944, 0.4166, 0.9188], ["O", 0.9976, 0.6635, 0.6783], ["Si", 0.187, 0.6506, 0.9512], ["O", 0.57, 0.6971, 0.8757], ["O", 0.9356, 0.647, 0.7554], ["Si", 0.3151, 0.3561, 0.9498], ["Si", 0.1783, 0.5815, 0.7633], ["Ho", 0.2761, 0.003, 0.929], ["O", 0.7761, 0.61, 0.635], ["Si", 0.7961, 0.5524, 0.8897], ["O", 0.7225, 0.115, 0.6938], ["O", 0.3231, 0.3356, 0.7321], ["O", 0.1952, 0.602, 0.9186], ["O", 0.0978, 0.906, 0.7711], ["O", 0.8413, 0.8643, 0.7764], ["Ho", 0.5622, 0.6714, 0.9248], ["O", 0.3527, 0.6294, 0.6367], ["Si", 0.7193, 0.8534, 0.756], ["O", 0.4742, 0.6399, 0.822], ["O", 0.178, 0.3342, 0.9655], ["O", 0.3127, 0.6017, 0.7801], ["O", 0.0259, 0.4751, 0.7772], ["Si", 0.824, 0.1774, 0.8302], ["Si", 0.0255, 0.8034, 0.6942], ["O", 0.5055, 0.0131, 0.9566], ["O", 0.8971, 0.444, 0.721], ["Si", 0.022, 0.4136, 0.7139], ["O", 0.0128, 0.0692, 0.637], ["O", 0.6843, 0.3663, 0.9584], ["O", 0.6009, 0.3634, 0.8121], ["Si", 0.8205, 0.4944, 0.7431], ["O", 0.7047, 0.5163, 0.7261], ["O", 0.9009, 0.025, 0.6895], ["O", 0.3609, 0.1734, 0.6352], ["Si", 0.163, 0.4462, 0.9099], ["O", 0.2001, 0.806, 0.9578], ["O", 0.8732, 0.9172, 0.8564], ["Si", 0.0906, 0.7824, 0.7523], ["O", 0.9349, 0.2126, 0.8568], ["O", 0.7343, 0.0935, 0.9214], ["O", 0.1643, 0.1938, 0.6864], ["Si", 0.361, 0.057, 0.8537], ["O", 0.329, 0.6612, 0.9641], ["Ho", 0.5079, 0.9355, 0.8085], ["O", 0.6369, 0.8648, 0.9607], ["O", 0.6708, 0.5355, 0.9134], ["Si", 0.3667, 0.8806, 0.6595], ["O", 0.505, 0.5146, 0.6357], ["Si", 0.5848, 0.3606, 0.8464], ["Si", 0.8396, 0.0958, 0.7109], ["Si", 0.2049, 0.1775, 0.8162], ["O", 0.0394, 0.5339, 0.9642], ["O", 0.1012, 0.432, 0.8243], ["O", 0.0675, 0.4627, 0.6813], ["O", 0.5759, 0.1253, 0.7888], ["Si", 0.9865, 0.9077, 0.7933], ["O", 0.9684, 0.8039, 0.8194], ["Si", 0.7629, 0.5096, 0.9407], ["O", 0.0549, 0.5723, 0.6332], ["O", 0.0654, 0.9227, 0.9239], ["O", 0.5773, 0.7972, 0.7773], ["O", 0.5351, 0.9382, 0.6574], ["Si", 0.7207, 0.6576, 0.7122], ["O", 0.3239, 0.2099, 0.9552], ["Si", 0.4667, 0.6304, 0.7875], ["O", 0.8293, 0.3298, 0.8239], ["Si", 0.3466, 0.4896, 0.6484], ["O", 0.7503, 0.379, 0.7677], ["O", 0.282, 0.0996, 0.829], ["O", 0.6458, 0.627, 0.6817], ["O", 0.0044, 0.3331, 0.9186], ["O", 0.8933, 0.6989, 0.8738], ["O", 0.4296, 0.2695, 0.6878], ["Si", 0.6027, 0.2798, 0.7839], ["O", 0.7821, 0.8296, 0.9167], ["Ho", 0.7368, 0.9473, 0.8825], ["O", 0.4672, 0.4883, 0.9604], ["O", 0.3774, 0.9336, 0.8393], ["Si", 0.3922, 0.3487, 0.7634], ["O", 0.053, 0.0646, 0.8043], ["O", 0.0716, 0.9317, 0.6728], ["O", 0.1629, 0.5137, 0.7323], ["Si", 0.0998, 0.3362, 0.8507], ["O", 0.784, 0.1442, 0.6382], ["O", 0.1722, 0.4442, 0.8759], ["Si", 0.0385, 0.0597, 0.6703], ["O", 0.3276, 0.8761, 0.6254], ["O", 0.8798, 0.1916, 0.9658], ["Si", 0.9009, 0.1842, 0.933], ["Si", 0.5603, 0.6106, 0.8476], ["O", 0.882, 0.7742, 0.7089], ["O", 0.1888, 0.2644, 0.842], ["Si", 0.6644, 0.1013, 0.6616], ["Si", 0.8669, 0.777, 0.8468], ["O", 0.2807, 0.281, 0.7891], ["O", 0.5328, 0.8559, 0.9125], ["O", 0.9658, 0.25, 0.7198], ["O", 0.1345, 0.8368, 0.7201], ["O", 0.2238, 0.3526, 0.6341], ["Si", 0.4333, 0.1657, 0.664], ["O", 0.909, 0.1998, 0.7994], ["O", 0.4847, 0.2743, 0.7622], ["O", 0.4984, 0.4438, 0.8527], ["O", 0.2028, 0.7387, 0.7635], ["O", 0.5952, 0.2027, 0.6573], ["Si", 0.9671, 0.37, 0.8034], ["Si", 0.6633, 0.6465, 0.6479], ["O", 0.4908, 0.5155, 0.7719], ["O", 0.356, 0.0047, 0.6757], ["O", 0.2551, 0.7338, 0.6734], ["O", 0.9585, 0.0863, 0.9196], ["O", 0.6845, 0.7925, 0.6363], ["Si", 0.9323, 0.9333, 0.9321], ["Si", 0.3152, 0.3135, 0.6977], ["O", 0.6576, 0.7281, 0.7331], ["O", 0.7273, 0.4377, 0.865], ["O", 0.8127, 0.6447, 0.9605]]}, "structure_after_r2scan": {"lattice_angstrom": [[9.567, 5.524, 0.0], [-9.567, 5.524, 0.0], [0.0, 0.0, 46.931]], "sites_fractional": [["Ga", 0.0058, 0.5028, 0.5983], ["Ga", 0.1775, 0.8323, 0.5972], ["Ga", 0.001, 0.0042, 0.6003], ["Ga", 0.1665, 0.3291, 0.5974], ["Ga", 0.3331, 0.6614, 0.5994], ["Ga", 0.332, 0.1666, 0.5974], ["Ga", 0.499, 0.5008, 0.5946], ["Ga", 0.6685, 0.8295, 0.5988], ["Ga", 0.4799, 0.9854, 0.5965], ["Ga", 0.6652, 0.3306, 0.5927], ["Ga", 0.8301, 0.6606, 0.5988], ["Ga", 0.8244, 0.1568, 0.6011], ["N", 0.1715, 0.6652, 0.583], ["N", 0.3295, 0.004, 0.5813], ["N", 0.1662, 0.164, 0.5836], ["N", 0.3321, 0.4978, 0.5825], ["N", 0.5006, 0.8297, 0.5853], ["N", 0.5007, 0.3342, 0.5837], ["N", 0.668, 0.665, 0.5826], ["N", 0.8322, 0.9978, 0.585], ["N", 0.6566, 0.1579, 0.5855], ["N", 0.8351, 0.4964, 0.5843], ["N", 0.0028, 0.8318, 0.5881], ["N", 0.9938, 0.3274, 0.5868], ["Ga", 0.1682, 0.6667, 0.5422], ["Ga", 0.3328, 0.0008, 0.5411], ["Ga", 0.1664, 0.1661, 0.5427], ["Ga", 0.3326, 0.5002, 0.5419], ["Ga", 0.5001, 0.8317, 0.5431], ["Ga", 0.4988, 0.3332, 0.5417], ["Ga", 0.6671, 0.6672, 0.542], ["Ga", 0.8333, 0.9996, 0.5435], ["Ga", 0.6656, 0.164, 0.5426], ["Ga", 0.835, 0.5012, 0.5422], ["Ga", 0.0009, 0.8342, 0.544], ["Ga", 0.999, 0.3322, 0.5438], ["N", 0.0, 0.5, 0.5289], ["N", 0.1667, 0.8333, 0.5289], ["N", 0.0, 0.0, 0.5289], ["N", 0.1667, 0.3333, 0.5289], ["N", 0.3333, 0.6667, 0.5289], ["N", 0.3333, 0.1667, 0.5289], ["N", 0.5, 0.5, 0.5289], ["N", 0.6667, 0.8333, 0.5289], ["N", 0.5, 0.0, 0.5289], ["N", 0.6667, 0.3333, 0.5289], ["N", 0.8333, 0.6667, 0.5289], ["N", 0.8333, 0.1667, 0.5289], ["Ga", 0.0, 0.5, 0.4872], ["Ga", 0.1667, 0.8333, 0.4872], ["Ga", 0.0, 0.0, 0.4872], ["Ga", 0.1667, 0.3333, 0.4872], ["Ga", 0.3333, 0.6667, 0.4872], ["Ga", 0.3333, 0.1667, 0.4872], ["Ga", 0.5, 0.5, 0.4872], ["Ga", 0.6667, 0.8333, 0.4872], ["Ga", 0.5, 0.0, 0.4872], ["Ga", 0.6667, 0.3333, 0.4872], ["Ga", 0.8333, 0.6667, 0.4872], ["Ga", 0.8333, 0.1667, 0.4872], ["N", 0.1667, 0.6667, 0.4735], ["N", 0.3333, 1.0, 0.4735], ["N", 0.1667, 0.1667, 0.4735], ["N", 0.3333, 0.5, 0.4735], ["N", 0.5, 0.8333, 0.4735], ["N", 0.5, 0.3333, 0.4735], ["N", 0.6667, 0.6667, 0.4735], ["N", 0.8333, 1.0, 0.4735], ["N", 0.6667, 0.1667, 0.4735], ["N", 0.8333, 0.5, 0.4735], ["N", 0.0, 0.8333, 0.4735], ["N", 1.0, 0.3333, 0.4735], ["Ga", 0.1667, 0.6667, 0.4318], ["Ga", 0.3333, 1.0, 0.4318], ["Ga", 0.1667, 0.1667, 0.4318], ["Ga", 0.3333, 0.5, 0.4318], ["Ga", 0.5, 0.8333, 0.4318], ["Ga", 0.5, 0.3333, 0.4318], ["Ga", 0.6667, 0.6667, 0.4318], ["Ga", 0.8333, 1.0, 0.4318], ["Ga", 0.6667, 0.1667, 0.4318], ["Ga", 0.8333, 0.5, 0.4318], ["Ga", 0.0, 0.8333, 0.4318], ["Ga", 1.0, 0.3333, 0.4318], ["N", 0.0, 0.5, 0.4182], ["N", 0.1667, 0.8333, 0.4182], ["N", 0.0, 0.0, 0.4182], ["N", 0.1667, 0.3333, 0.4182], ["N", 0.3333, 0.6667, 0.4182], ["N", 0.3333, 0.1667, 0.4182], ["N", 0.5, 0.5, 0.4182], ["N", 0.6667, 0.8333, 0.4182], ["N", 0.5, 0.0, 0.4182], ["N", 0.6667, 0.3333, 0.4182], ["N", 0.8333, 0.6667, 0.4182], ["N", 0.8333, 0.1667, 0.4182], ["Ga", 0.0, 0.5, 0.3765], ["Ga", 0.1667, 0.8333, 0.3765], ["Ga", 0.0, 0.0, 0.3765], ["Ga", 0.1667, 0.3333, 0.3765], ["Ga", 0.3333, 0.6667, 0.3765], ["Ga", 0.3333, 0.1667, 0.3765], ["Ga", 0.5, 0.5, 0.3765], ["Ga", 0.6667, 0.8333, 0.3765], ["Ga", 0.5, 0.0, 0.3765], ["Ga", 0.6667, 0.3333, 0.3765], ["Ga", 0.8333, 0.6667, 0.3765], ["Ga", 0.8333, 0.1667, 0.3765], ["N", 0.1667, 0.6667, 0.3628], ["N", 0.3333, 1.0, 0.3628], ["N", 0.1667, 0.1667, 0.3628], ["N", 0.3333, 0.5, 0.3628], ["N", 0.5, 0.8333, 0.3628], ["N", 0.5, 0.3333, 0.3628], ["N", 0.6667, 0.6667, 0.3628], ["N", 0.8333, 1.0, 0.3628], ["N", 0.6667, 0.1667, 0.3628], ["N", 0.8333, 0.5, 0.3628], ["N", 0.0, 0.8333, 0.3628], ["N", 1.0, 0.3333, 0.3628], ["H", 0.3333, 1.0, 0.3411], ["H", 0.1667, 0.1667, 0.3411], ["H", 0.3333, 0.5, 0.3411], ["H", 0.5, 0.8333, 0.3411], ["H", 0.6667, 0.6667, 0.3411], ["H", 0.6667, 0.1667, 0.3411], ["H", 0.8333, 0.5, 0.3411], ["H", 0.0, 0.8333, 0.3411], ["H", 1.0, 0.3333, 0.3411], ["Ga", 0.0027, 0.5028, 0.002], ["Ga", 0.1691, 0.8275, 0.9982], ["Ga", 0.9924, 0.9947, 0.0005], ["Ga", 0.1631, 0.3342, 0.0037], ["Ga", 0.3376, 0.6675, 0.0027], ["Ga", 0.3303, 0.1725, 0.9977], ["Ga", 0.4988, 0.5021, 0.0001], ["Ga", 0.6702, 0.8428, 0.999], ["Ga", 0.5021, 0.0024, 0.9976], ["Ga", 0.6697, 0.3376, 0.998], ["Ga", 0.8341, 0.668, 0.9987], ["Ga", 0.8373, 0.1708, 0.0025], ["N", 0.1713, 0.6704, 0.0154], ["N", 0.3332, 0.0041, 0.0099], ["N", 0.1627, 0.1615, 0.0136], ["N", 0.3353, 0.5001, 0.0155], ["N", 0.5019, 0.8394, 0.014], ["N", 0.4994, 0.3338, 0.0122], ["N", 0.6665, 0.6714, 0.012], ["N", 0.8318, 0.0022, 0.0154], ["N", 0.6655, 0.1696, 0.0125], ["N", 0.8333, 0.5013, 0.0138], ["N", 0.0042, 0.8305, 0.0126], ["N", 0.0005, 0.3374, 0.016], ["Ga", 0.1672, 0.6675, 0.0559], ["Ga", 0.3333, 0.0004, 0.0538], ["Ga", 0.1661, 0.165, 0.0552], ["Ga", 0.3342, 0.5005, 0.0562], ["Ga", 0.5009, 0.835, 0.0551], ["Ga", 0.5001, 0.3332, 0.0545], ["Ga", 0.6668, 0.6679, 0.0544], ["Ga", 0.8327, 0.9998, 0.0559], ["Ga", 0.6659, 0.1671, 0.0545], ["Ga", 0.8329, 0.5, 0.055], ["Ga", 0.0008, 0.8321, 0.0546], ["Ga", 0.9999, 0.3341, 0.0565], ["N", 0.0, 0.5, 0.069], ["N", 0.1667, 0.8333, 0.069], ["N", 0.0, 0.0, 0.069], ["N", 0.1667, 0.3333, 0.069], ["N", 0.3333, 0.6667, 0.069], ["N", 0.3333, 0.1667, 0.069], ["N", 0.5, 0.5, 0.069], ["N", 0.6667, 0.8333, 0.069], ["N", 0.5, 0.0, 0.069], ["N", 0.6667, 0.3333, 0.069], ["N", 0.8333, 0.6667, 0.069], ["N", 0.8333, 0.1667, 0.069], ["Ga", 0.0, 0.5, 0.1107], ["Ga", 0.1667, 0.8333, 0.1107], ["Ga", 0.0, 0.0, 0.1107], ["Ga", 0.1667, 0.3333, 0.1107], ["Ga", 0.3333, 0.6667, 0.1107], ["Ga", 0.3333, 0.1667, 0.1107], ["Ga", 0.5, 0.5, 0.1107], ["Ga", 0.6667, 0.8333, 0.1107], ["Ga", 0.5, 0.0, 0.1107], ["Ga", 0.6667, 0.3333, 0.1107], ["Ga", 0.8333, 0.6667, 0.1107], ["Ga", 0.8333, 0.1667, 0.1107], ["N", 0.1667, 0.6667, 0.1243], ["N", 0.3333, 1.0, 0.1243], ["N", 0.1667, 0.1667, 0.1243], ["N", 0.3333, 0.5, 0.1243], ["N", 0.5, 0.8333, 0.1243], ["N", 0.5, 0.3333, 0.1243], ["N", 0.6667, 0.6667, 0.1243], ["N", 0.8333, 1.0, 0.1243], ["N", 0.6667, 0.1667, 0.1243], ["N", 0.8333, 0.5, 0.1243], ["N", 0.0, 0.8333, 0.1243], ["N", 1.0, 0.3333, 0.1243], ["Ga", 0.1667, 0.6667, 0.166], ["Ga", 0.3333, 1.0, 0.166], ["Ga", 0.1667, 0.1667, 0.166], ["Ga", 0.3333, 0.5, 0.166], ["Ga", 0.5, 0.8333, 0.166], ["Ga", 0.5, 0.3333, 0.166], ["Ga", 0.6667, 0.6667, 0.166], ["Ga", 0.8333, 1.0, 0.166], ["Ga", 0.6667, 0.1667, 0.166], ["Ga", 0.8333, 0.5, 0.166], ["Ga", 0.0, 0.8333, 0.166], ["Ga", 1.0, 0.3333, 0.166], ["N", 0.0, 0.5, 0.1797], ["N", 0.1667, 0.8333, 0.1797], ["N", 0.0, 0.0, 0.1797], ["N", 0.1667, 0.3333, 0.1797], ["N", 0.3333, 0.6667, 0.1797], ["N", 0.3333, 0.1667, 0.1797], ["N", 0.5, 0.5, 0.1797], ["N", 0.6667, 0.8333, 0.1797], ["N", 0.5, 0.0, 0.1797], ["N", 0.6667, 0.3333, 0.1797], ["N", 0.8333, 0.6667, 0.1797], ["N", 0.8333, 0.1667, 0.1797], ["Ga", 0.0, 0.5, 0.2214], ["Ga", 0.1667, 0.8333, 0.2214], ["Ga", 0.0, 0.0, 0.2214], ["Ga", 0.1667, 0.3333, 0.2214], ["Ga", 0.3333, 0.6667, 0.2214], ["Ga", 0.3333, 0.1667, 0.2214], ["Ga", 0.5, 0.5, 0.2214], ["Ga", 0.6667, 0.8333, 0.2214], ["Ga", 0.5, 0.0, 0.2214], ["Ga", 0.6667, 0.3333, 0.2214], ["Ga", 0.8333, 0.6667, 0.2214], ["Ga", 0.8333, 0.1667, 0.2214], ["N", 0.1667, 0.6667, 0.235], ["N", 0.3333, 1.0, 0.235], ["N", 0.1667, 0.1667, 0.235], ["N", 0.3333, 0.5, 0.235], ["N", 0.5, 0.8333, 0.235], ["N", 0.5, 0.3333, 0.235], ["N", 0.6667, 0.6667, 0.235], ["N", 0.8333, 1.0, 0.235], ["N", 0.6667, 0.1667, 0.235], ["N", 0.8333, 0.5, 0.235], ["N", 0.0, 0.8333, 0.235], ["N", 1.0, 0.3333, 0.235], ["H", 0.3333, 1.0, 0.2567], ["H", 0.1667, 0.1667, 0.2567], ["H", 0.3333, 0.5, 0.2567], ["H", 0.5, 0.8333, 0.2567], ["H", 0.6667, 0.6667, 0.2567], ["H", 0.6667, 0.1667, 0.2567], ["H", 0.8333, 0.5, 0.2567], ["H", 0.0, 0.8333, 0.2567], ["H", 1.0, 0.3333, 0.2567], ["Si", 0.0805, 0.6001, 0.6668], ["O", 0.3381, 0.4519, 0.6826], ["Si", 0.5954, 0.9506, 0.9395], ["O", 0.6803, 0.0287, 0.8379], ["O", 0.7601, 0.987, 0.7391], ["O", 0.6956, 0.6487, 0.8341], ["O", 0.4938, 0.1869, 0.8578], ["O", 0.9076, 0.9231, 0.9668], ["O", 0.8625, 0.5067, 0.9156], ["O", 0.2806, 0.9997, 0.8842], ["O", 0.2877, 0.4073, 0.9187], ["O", 0.9805, 0.651, 0.6815], ["Si", 0.1841, 0.6448, 0.9509], ["O", 0.5569, 0.6859, 0.8762], ["O", 0.9291, 0.641, 0.753], ["Si", 0.3092, 0.3482, 0.9496], ["Si", 0.1669, 0.577, 0.7633], ["Ho", 0.2614, 0.9906, 0.928], ["O", 0.7684, 0.6101, 0.6353], ["Si", 0.783, 0.5391, 0.89], ["O", 0.7169, 0.1084, 0.6944], ["O", 0.3093, 0.3236, 0.732], ["O", 0.1903, 0.5938, 0.9183], ["O", 0.0861, 0.896, 0.7724], ["O", 0.8275, 0.8496, 0.7767], ["Ho", 0.5562, 0.6637, 0.9254], ["O", 0.3387, 0.6228, 0.6376], ["Si", 0.7072, 0.8414, 0.7564], ["O", 0.4579, 0.6239, 0.8225], ["O", 0.1733, 0.3283, 0.9656], ["O", 0.3018, 0.5984, 0.78], ["O", 0.0172, 0.4765, 0.7786], ["Si", 0.818, 0.1734, 0.8306], ["Si", 0.0109, 0.7979, 0.6947], ["O", 0.508, 0.0087, 0.9571], ["O", 0.8779, 0.421, 0.7221], ["Si", 0.0088, 0.402, 0.714], ["O", 0.0069, 0.0663, 0.6364], ["O", 0.6767, 0.359, 0.9589], ["O", 0.5836, 0.3508, 0.8133], ["Si", 0.8096, 0.4868, 0.7427], ["O", 0.6964, 0.5094, 0.7247], ["O", 0.8934, 0.0179, 0.6888], ["O", 0.3603, 0.1744, 0.6351], ["Si", 0.1571, 0.4378, 0.9096], ["O", 0.1993, 0.8017, 0.9574], ["O", 0.852, 0.8993, 0.8565], ["Si", 0.0819, 0.7795, 0.7517], ["O", 0.9306, 0.2034, 0.8565], ["O", 0.7317, 0.078, 0.9203], ["O", 0.1592, 0.1807, 0.686], ["Si", 0.3458, 0.0403, 0.853], ["O", 0.3253, 0.6549, 0.964], ["Ho", 0.5065, 0.9356, 0.808], ["O", 0.6303, 0.8524, 0.9606], ["O", 0.6613, 0.5277, 0.914], ["Si", 0.355, 0.8756, 0.6604], ["O", 0.4965, 0.5131, 0.6359], ["Si", 0.5668, 0.3462, 0.8475], ["Si", 0.8331, 0.0863, 0.711], ["Si", 0.1904, 0.1616, 0.8162], ["O", 0.0366, 0.5304, 0.9642], ["O", 0.0992, 0.4203, 0.8236], ["O", 0.0532, 0.455, 0.6814], ["O", 0.5726, 0.1238, 0.7887], ["Si", 0.9716, 0.8942, 0.7942], ["O", 0.951, 0.7877, 0.8197], ["Si", 0.7547, 0.5011, 0.941], ["O", 0.0397, 0.5749, 0.6339], ["O", 0.052, 0.905, 0.9242], ["O", 0.567, 0.7877, 0.7781], ["O", 0.5216, 0.9273, 0.6606], ["Si", 0.7091, 0.6514, 0.7122], ["O", 0.3161, 0.2004, 0.9549], ["Si", 0.4523, 0.6202, 0.7881], ["O", 0.8278, 0.329, 0.8256], ["Si", 0.3371, 0.4844, 0.6489], ["O", 0.7395, 0.3841, 0.7692], ["O", 0.2677, 0.082, 0.828], ["O", 0.6341, 0.6252, 0.6818], ["O", 0.9982, 0.3254, 0.9182], ["O", 0.8793, 0.6843, 0.8737], ["O", 0.4263, 0.2676, 0.688], ["Si", 0.5922, 0.2761, 0.7844], ["O", 0.7735, 0.8264, 0.9165], ["Ho", 0.7118, 0.9271, 0.8814], ["O", 0.4615, 0.4809, 0.9602], ["O", 0.3711, 0.9231, 0.8383], ["Si", 0.3763, 0.3362, 0.7636], ["O", 0.0345, 0.0499, 0.8058], ["O", 0.0539, 0.9165, 0.6709], ["O", 0.1479, 0.5037, 0.7326], ["Si", 0.0954, 0.3258, 0.8505], ["O", 0.7674, 0.1251, 0.6381], ["O", 0.1668, 0.4351, 0.8756], ["Si", 0.0299, 0.0512, 0.6696], ["O", 0.3247, 0.8747, 0.6259], ["O", 0.8653, 0.1851, 0.9651], ["Si", 0.8968, 0.1758, 0.9328], ["Si", 0.5435, 0.5954, 0.8482], ["O", 0.8689, 0.7731, 0.7094], ["O", 0.1833, 0.2517, 0.8424], ["Si", 0.6539, 0.0894, 0.6626], ["Si", 0.8492, 0.7606, 0.847], ["O", 0.2618, 0.2627, 0.7886], ["O", 0.5227, 0.8444, 0.9131], ["O", 0.9613, 0.2399, 0.7197], ["O", 0.1244, 0.8443, 0.7201], ["O", 0.2155, 0.3474, 0.6344], ["Si", 0.4277, 0.1621, 0.6643], ["O", 0.897, 0.1956, 0.799], ["O", 0.4726, 0.266, 0.7626], ["O", 0.4811, 0.4295, 0.8543], ["O", 0.195, 0.7352, 0.7616], ["O", 0.5878, 0.1932, 0.658], ["Si", 0.9613, 0.3665, 0.804], ["Si", 0.6544, 0.6453, 0.6481], ["O", 0.472, 0.5024, 0.7725], ["O", 0.3435, 0.0011, 0.6758], ["O", 0.2385, 0.7296, 0.6739], ["O", 0.9656, 0.084, 0.9222], ["O", 0.6742, 0.7906, 0.6365], ["Si", 0.9235, 0.9242, 0.9325], ["Si", 0.3067, 0.3048, 0.6977], ["O", 0.6417, 0.7144, 0.7339], ["O", 0.7092, 0.4211, 0.8661], ["O", 0.8057, 0.6369, 0.9605]]}, "definitions": "The barrier for holes is the channel's valence edge less the insulator's, and that for electrons is the insulator's conduction edge less the channel's. By our own rule, the glass's valence edge passes over one filled level for every 20 anions, which in oxides usually puts it 0.2 to 0.7 eV under the highest, and with nitrogen can put it further. Its conduction edge passes over up to as many empty levels that are spread over fewer than ten atoms.", "run_times": ["r²SCAN and HSE06 on the channel's crystal in our DFT code (4 atoms): 11 s on 16 vCPUs (Intel Xeon).", "melt, quench and vibrations of the glass with PET-MAD, 6 runs (115 atoms): 1,109 to 2,383 s each on 4 vCPUs (AMD EPYC, Intel Xeon).", "r²SCAN relaxation of the glass in our DFT code, 6 runs (115 atoms): 134 to 605 s each on 16 vCPUs (AMD EPYC, Intel Xeon).", "levels of the glass in our DFT code, once with HSE06 and twice with dielectric-dependent PBE0, 6 runs (115 atoms): 195 to 886 s each on 16 vCPUs (AMD EPYC, Intel Xeon).", "melt and quench of the insulator on the channel with PET-MAD, 10 runs (295 atoms): 1,285 to 1,988 s each on 16 vCPUs (AMD EPYC, Intel Xeon).", "r²SCAN relaxation of the stack in our DFT code, 10 runs (385 atoms): 460 to 963 s each on 16 vCPUs (AMD EPYC, Intel Xeon)."]}